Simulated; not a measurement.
{"formula": "MgSn4", "space_group": "I4/mmm", "property": "Mössbauer parameters", "of": {"nucleus": "119Sn"}, "method": {"name": "r²SCAN", "program": "dft", "known_error": "In our tests its isomer shifts missed 27 measured ones by 0.12 mm/s on average, and its splittings were typically a quarter off, and too large for tin(II)."}, "notes": ["The parameters are for atoms at rest. Velocities are for the γ ray of 23.87 keV. The splitting has the sign of eQVzz, for the excited level's tabulated quadrupole moment Q of −132 mb (Stone, IAEA, INDC(NDS)-0833, 2021).", "The isomer shift is against CaSnO₃ or SnO₂, from the density at the nucleus by a straight line that is fitted to the measured shifts of 27 sites. How well it ranks similar crystals hasn't been tested.", "Spin–orbit coupling is left out, which can move the gradients at and beside Sn. In our tests it moved some heavy elements' by next to nothing, and Bi's in Bi₂Se₃ by over half.", "The remaining notes are on the crystal's structure and ground state.", "r²SCAN puts grey tin, the reference for Sn, about 0.1 eV per atom too far below white tin, the metal (against the real difference in Mehl et al., arXiv:2010.07168). So a metal's formation energy can be about 0.1 eV too high for each Sn atom, as our fit to measured intermetallics also finds, with a wide scatter. That changes its energy above the hull only where elemental Sn is a competing phase."], "values": {"sites": {"Sn": {"isomer_shift_mm_per_s": 2.27, "quadrupole_splitting_mm_per_s": 1.09, "Vzz_1e21_V_per_m2": -12.0, "asymmetry": 0.75, "Vzz_axis": "at right angles to c (towards a neighbouring Mg)"}}}, "structure": {"cell": {"a": 7.088, "c": 5.828}, "sites": [["Mg", "2a", 0, 0, 0], ["Sn", "8h", 0.2955, 0.2955, 0]], "relaxed_in": "r²SCAN", "starting_structure": "a calculated one from the Alexandria database"}, "ground_state": {"method": "r²SCAN", "program": "dft", "energy_above_hull_meV_per_atom": 131, "magnetic_order": "none"}, "notes_on_the_results": {"notes": ["By Löwdin's projections, Sn's valence shell holds 1.53 s and 2.77 p electrons, of which the p orbital along the axis of Vzz holds 1.05 electrons, and the two across it 0.86 each on average. These counts move charge from anions to cations, so they compare only between sites with like neighbours, and to about 0.03 electron. In our tests an imbalance of under 0.2 electron followed the gradient poorly. In a few test crystals an s electron was worth about +3.6 mm/s of shift, and a p electron −0.4."]}, "run_times": {"this_property": ["r²SCAN single point with electric field gradients, 2 runs (5 atoms): 17 s (11×11×11 k-mesh) and 29 s (14×14×14 k-mesh) on 4 vCPUs (Intel Xeon).", "r²SCAN single point (5 atoms, 9×9×9 k-mesh): 22 s on 4 vCPUs (Intel Xeon).", "Together these used 4.5 vCPU-minutes."]}}